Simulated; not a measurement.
{"material": "amorphous Ti₀.₈Nd₀.₂O₁.₉ on GaP", "family": "amorphous insulators on silicon, germanium and other cubic channels", "design": {"channel": "GaP", "host": "Ti", "guest": "Nd", "share": 0.2, "nitrogen": 0}, "what": "one periodic stack of amorphous Ti₀.₈Nd₀.₂O₁.₉ and GaP(001), with two interfaces", "formula": "Ga48Nd8Ti32O88P40", "method": "A stack is periodic, with two abrupt interfaces on GaP(001), and has no native oxide, interlayer, hydrogen or fixed charge. Both of the channel's faces end in Ga. The insulator has just enough extra anions to take the electrons of the faces' cut bonds. The insulator was melted and quenched between the faces by the learned potential PET-MAD, with every mass set to 25 u, under restraints that keep the channel whole, its back bonds free of anions, the anions apart and the film unpolarised. Then r²SCAN relaxed it for up to about eight steps at one k-point, with the channel's inner planes held, and lined up the two sides by the potentials at their atoms. The insulator's edges are medians over 6 cells of the glass alone, which PET-MAD quenched and r²SCAN relaxed. They are from PBE0 with 1/ε∞ of exact exchange, in one snapshot of PET-MAD's zero-point and 300 K vibrations. The channel's edges are HSE06's at r²SCAN's lattice, with the valence edge raised as spin–orbit coupling raises r²SCAN's. The code is our DFT code, but for the channel's lattice and spin–orbit shift and the glass's ε∞, which are VASP's.", "check_against_measurements": {"summary": "This method failed its check, against internal photoemission from one group on 12 channels and photoemission from seven groups on silicon. Between channels, a change in the insulator's conduction edge over the channel's valence edge was 0.68 eV off (root mean square), where 0.5 was allowed and predicting no change gives 0.70. A change of insulator was 0.69 eV off for electrons, against 0.64, and 0.87 for holes, against 0.92. Without silica, both were about twice as far off as predicting no change. Against internal photoemission, the conduction edges of insulators other than silica lay 0.5 eV too low on silicon, on average, and 0.5 eV too high on germanium. Barriers for holes were 0.7 eV too high on average, and Al₂O₃'s and HfO₂'s on silicon 0.9 to 2.3 eV too high. Nine of the alloy channels weren't compared, SiGe among them. The channel's gap, which the barrier for electrons subtracts, is unchecked, as are the density, the permittivity and the bonds.", "properties": {}}, "known_limit": "Where our DFT code holds a lanthanide's 4f shell in the core, it uses pslibrary's PAW files with an added f projector. That projector was set by agreement with VASP, so a repeat in VASP isn't wholly independent.", "caveats": ["The potential feels no long-range field, and it sets where the ions near the interface end up, and so the interface's dipole. Melting eight pairs again in r²SCAN moved their mean barriers by up to 0.7 eV, and the standard errors leave that out.", "A stack has a gap if r²SCAN gives it over 0.3 eV at its one k-point. The others are averaged in, and the mean is unsound if they are the majority.", "The learned potential treated Nd as La. DFT has Nd with its 4f shell in the core, so the edges leave out any 4f levels.", "By our own rule, a cell is partly crystallised if its cations' strongest Bragg peak is over half a perfect crystal's. Glassy ones have 0.15 to 0.4 of it, and some lie between.", "The hybrid's gaps of these glasses can miss those of real films by about 2 eV either way. Silica's is 9.9 eV against a measured 8.9 (Afanas'ev and Stesmans, 2000)."], "this_stack": {"electron_barrier_ev": 0.302, "hole_barrier_ev": 2.231, "r2scan_gap_at_one_k_point_ev": 1.586}, "mean_of_all_stacks": {"electron_barrier_ev": 0.307, "hole_barrier_ev": 2.226, "percent_with_a_gap": 100.0}, "partly_crystallised": false, "strongest_bragg_peak_of_the_cations": 0.226, "mean_atom_of_the_channel_faces": {"bonds_to_insulator_anions": 2.062, "bonds_to_insulator_cations": 0.125, "bonds_along_the_face": 0.0, "share_with_under_four_bonds": 0.0}, "largest_force_left_ev_angstrom": 0.468, "quench_ps": 13.8, "structure_from_learned_potential": {"lattice_angstrom": [[10.9, 0.0, 0.0], [0.0, 10.9, 0.0], [0.0, 0.0, 29.975]], "sites_fractional": [["Ga", 0.0028, 0.0127, 0.4547], ["Ga", 0.2433, 0.2202, 0.4649], ["Ga", 0.0359, 0.5243, 0.456], ["Ga", 0.256, 0.7547, 0.4521], ["Ga", 0.461, 0.9677, 0.462], ["Ga", 0.7477, 0.2624, 0.4489], ["Ga", 0.5219, 0.5099, 0.4565], ["Ga", 0.7309, 0.7325, 0.456], ["P", 0.1375, 0.3703, 0.4155], ["P", 0.3736, 0.1188, 0.4131], ["P", 0.1202, 0.8785, 0.4101], ["P", 0.3801, 0.6209, 0.4107], ["P", 0.6235, 0.3822, 0.4049], ["P", 0.869, 0.123, 0.4092], ["P", 0.6186, 0.8752, 0.414], ["P", 0.8796, 0.625, 0.4128], ["Ga", 0.0029, 0.2527, 0.3663], ["Ga", 0.2488, 0.0014, 0.3644], ["Ga", 0.9973, 0.7515, 0.3647], ["Ga", 0.2537, 0.4969, 0.3657], ["Ga", 0.4962, 0.2483, 0.3646], ["Ga", 0.7451, 0.9951, 0.3649], ["Ga", 0.5006, 0.7492, 0.365], ["Ga", 0.7552, 0.5037, 0.3632], ["P", 0.125, 0.125, 0.3182], ["P", 0.375, 0.375, 0.3182], ["P", 0.125, 0.625, 0.3182], ["P", 0.375, 0.875, 0.3182], ["P", 0.625, 0.125, 0.3182], ["P", 0.875, 0.375, 0.3182], ["P", 0.625, 0.625, 0.3182], ["P", 0.875, 0.875, 0.3182], ["Ga", 0.0, 0.0, 0.2727], ["Ga", 0.25, 0.25, 0.2727], ["Ga", 0.0, 0.5, 0.2727], ["Ga", 0.25, 0.75, 0.2727], ["Ga", 0.5, 0.0, 0.2727], ["Ga", 0.75, 0.25, 0.2727], ["Ga", 0.5, 0.5, 0.2727], ["Ga", 0.75, 0.75, 0.2727], ["P", 0.125, 0.375, 0.2273], ["P", 0.375, 0.125, 0.2273], ["P", 0.125, 0.875, 0.2273], ["P", 0.375, 0.625, 0.2273], ["P", 0.625, 0.375, 0.2273], ["P", 0.875, 0.125, 0.2273], ["P", 0.625, 0.875, 0.2273], ["P", 0.875, 0.625, 0.2273], ["Ga", 0.0, 0.25, 0.1818], ["Ga", 0.25, 0.0, 0.1818], ["Ga", 0.0, 0.75, 0.1818], ["Ga", 0.25, 0.5, 0.1818], ["Ga", 0.5, 0.25, 0.1818], ["Ga", 0.75, 0.0, 0.1818], ["Ga", 0.5, 0.75, 0.1818], ["Ga", 0.75, 0.5, 0.1818], ["P", 0.125, 0.125, 0.1364], ["P", 0.375, 0.375, 0.1364], ["P", 0.125, 0.625, 0.1364], ["P", 0.375, 0.875, 0.1364], ["P", 0.625, 0.125, 0.1364], ["P", 0.875, 0.375, 0.1364], ["P", 0.625, 0.625, 0.1364], ["P", 0.875, 0.875, 0.1364], ["Ga", 0.0006, 0.0026, 0.0886], ["Ga", 0.2488, 0.2557, 0.0891], ["Ga", 0.0066, 0.4955, 0.0912], ["Ga", 0.253, 0.7505, 0.0875], ["Ga", 0.4946, 0.0014, 0.0929], ["Ga", 0.7529, 0.2473, 0.0893], ["Ga", 0.4979, 0.4955, 0.0903], ["Ga", 0.7507, 0.7516, 0.094], ["P", 0.1295, 0.384, 0.0395], ["P", 0.3736, 0.1241, 0.0465], ["P", 0.1282, 0.883, 0.0402], ["P", 0.3775, 0.6155, 0.0423], ["P", 0.6229, 0.3711, 0.0439], ["P", 0.8776, 0.1265, 0.0414], ["P", 0.6181, 0.8692, 0.051], ["P", 0.8802, 0.6285, 0.0513], ["Ga", 0.9951, 0.2721, 0.9934], ["Ga", 0.2335, 0.0356, 0.9947], ["Ga", 0.013, 0.7303, 0.0039], ["Ga", 0.2402, 0.5219, 0.9887], ["Ga", 0.5227, 0.2145, 0.0014], ["Ga", 0.7372, 0.9878, 0.006], ["Ga", 0.5298, 0.7241, 0.0037], ["Ga", 0.7537, 0.5094, 0.0076], ["O", 0.144, 0.978, 0.8094], ["Ti", 0.5932, 0.9961, 0.835], ["O", 0.5983, 0.5839, 0.6013], ["Ti", 0.3761, 0.1951, 0.7322], ["Ti", 0.7361, 0.1117, 0.9207], ["Nd", 0.3089, 0.207, 0.6012], ["Nd", 0.5877, 0.374, 0.6419], ["O", 0.7007, 0.6798, 0.7432], ["O", 0.9079, 0.7377, 0.7863], ["O", 0.4401, 0.1692, 0.6706], ["Ti", 0.4556, 0.9926, 0.6779], ["O", 0.532, 0.8997, 0.8803], ["O", 0.3511, 0.8586, 0.483], ["O", 0.7208, 0.2792, 0.9145], ["O", 0.3156, 0.185, 0.7974], ["Ti", 0.1598, 0.1545, 0.8169], ["Nd", 0.4092, 0.6935, 0.6111], ["Ti", 0.1868, 0.8296, 0.8317], ["O", 0.6575, 0.8894, 0.7936], ["O", 0.2378, 0.7791, 0.8961], ["O", 0.7521, 0.5382, 0.9076], ["O", 0.734, 0.0362, 0.8652], ["O", 0.775, 0.7618, 0.8717], ["Ti", 0.0237, 0.6679, 0.7565], ["O", 0.3602, 0.8104, 0.8278], ["O", 0.5403, 0.5765, 0.7925], ["O", 0.7573, 0.5215, 0.6649], ["O", 0.0988, 0.7916, 0.7152], ["O", 0.1702, 0.7059, 0.7887], ["O", 0.9549, 0.4912, 0.7746], ["Ti", 0.6847, 0.6419, 0.5489], ["O", 0.5991, 0.1411, 0.7981], ["O", 0.1369, 0.6503, 0.9727], ["Nd", 0.8949, 0.9446, 0.8192], ["Ti", 0.5605, 0.949, 0.5643], ["O", 0.3772, 0.0244, 0.7307], ["O", 0.1421, 0.651, 0.48], ["O", 0.2957, 0.5248, 0.8304], ["O", 0.1357, 0.3209, 0.6448], ["O", 0.9372, 0.2466, 0.5586], ["O", 0.5617, 0.717, 0.675], ["Ti", 0.398, 0.6463, 0.812], ["Ti", 0.0755, 0.241, 0.7003], ["O", 0.9677, 0.6022, 0.7012], ["Ti", 0.1103, 0.641, 0.5444], ["O", 0.025, 0.4899, 0.5187], ["O", 0.3587, 0.3202, 0.8723], ["O", 0.1012, 0.134, 0.4854], ["Ti", 0.2174, 0.4369, 0.872], ["Ti", 0.8607, 0.8756, 0.5584], ["Nd", 0.0077, 0.7481, 0.6415], ["O", 0.1108, 0.1366, 0.9715], ["O", 0.2374, 0.6189, 0.6742], ["O", 0.2896, 0.4743, 0.9325], ["O", 0.659, 0.2252, 0.4978], ["O", 0.0878, 0.5545, 0.8856], ["O", 0.8639, 0.4085, 0.9779], ["O", 0.5118, 0.0381, 0.5156], ["O", 0.9335, 0.3386, 0.6995], ["Ti", 0.3661, 0.1576, 0.9093], ["Ti", 0.5429, 0.6079, 0.729], ["O", 0.4948, 0.3004, 0.7588], ["O", 0.8003, 0.8034, 0.6741], ["Ti", 0.8406, 0.3986, 0.9128], ["O", 0.7898, 0.7217, 0.594], ["O", 0.4771, 0.6438, 0.8724], ["O", 0.0061, 0.7603, 0.5583], ["Ti", 0.5079, 0.2573, 0.52], ["O", 0.8683, 0.363, 0.4727], ["Ti", 0.2632, 0.7501, 0.711], ["Ti", 0.0441, 0.1589, 0.9087], ["Ti", 0.4775, 0.2589, 0.8229], ["Ti", 0.7714, 0.7395, 0.9289], ["O", 0.7202, 0.4352, 0.751], ["O", 0.6268, 0.6197, 0.4857], ["O", 0.8286, 0.2406, 0.7847], ["O", 0.7465, 0.8908, 0.9545], ["O", 0.8779, 0.4009, 0.8521], ["O", 0.0079, 0.3131, 0.9273], ["Ti", 0.8912, 0.3921, 0.5299], ["Ti", 0.6791, 0.2652, 0.755], ["O", 0.0658, 0.2162, 0.7695], ["O", 0.4829, 0.1222, 0.868], ["O", 0.2541, 0.6931, 0.563], ["O", 0.8364, 0.9557, 0.7396], ["O", 0.3356, 0.444, 0.6137], ["O", 0.4989, 0.4842, 0.6954], ["Ti", 0.7094, 0.8534, 0.7329], ["O", 0.7225, 0.973, 0.5786], ["O", 0.5527, 0.7836, 0.5593], ["O", 0.2424, 0.2695, 0.7155], ["O", 0.8906, 0.095, 0.9338], ["O", 0.6625, 0.6357, 0.9776], ["O", 0.3405, 0.0298, 0.9471], ["O", 0.0239, 0.1009, 0.682], ["O", 0.4818, 0.4137, 0.5033], ["Ti", 0.7062, 0.6764, 0.6476], ["O", 0.3293, 0.2259, 0.5178], ["O", 0.9382, 0.9806, 0.5141], ["O", 0.9889, 0.129, 0.8518], ["O", 0.6406, 0.1068, 0.9756], ["O", 0.5796, 0.3736, 0.8427], ["O", 0.2044, 0.1352, 0.8841], ["O", 0.9375, 0.7319, 0.9459], ["Nd", 0.5125, 0.4485, 0.9103], ["O", 0.6946, 0.2236, 0.698], ["Ti", 0.0883, 0.7002, 0.9094], ["Ti", 0.028, 0.1128, 0.5429], ["Nd", 0.824, 0.0424, 0.664], ["O", 0.1175, 0.3307, 0.8401], ["O", 0.7791, 0.7725, 0.5137], ["Ti", 0.9577, 0.3335, 0.8034], ["O", 0.4465, 0.2653, 0.9505], ["O", 0.4489, 0.7654, 0.9537], ["O", 0.5172, 0.2584, 0.5804], ["O", 0.0355, 0.8076, 0.8628], ["O", 0.0817, 0.5579, 0.6032], ["O", 0.4597, 0.9828, 0.612], ["O", 0.1464, 0.0891, 0.5793], ["Nd", 0.7508, 0.5829, 0.8193], ["Ti", 0.4185, 0.789, 0.8963], ["O", 0.9386, 0.9378, 0.6083], ["Ti", 0.1923, 0.4764, 0.6382], ["Ti", 0.8575, 0.4744, 0.714], ["O", 0.3384, 0.8486, 0.6719], ["O", 0.6115, 0.959, 0.6969], ["O", 0.7706, 0.494, 0.5502], ["O", 0.3937, 0.6907, 0.747]]}, "structure_after_r2scan": {"lattice_angstrom": [[10.9, 0.0, 0.0], [0.0, 10.9, 0.0], [0.0, 0.0, 29.975]], "sites_fractional": [["Ga", 0.0032, 0.0239, 0.4565], ["Ga", 0.238, 0.2098, 0.4683], ["Ga", 0.0382, 0.5219, 0.4552], ["Ga", 0.2495, 0.7591, 0.4499], ["Ga", 0.4656, 0.9595, 0.4597], ["Ga", 0.7346, 0.2614, 0.4528], ["Ga", 0.5165, 0.5197, 0.4577], ["Ga", 0.7318, 0.7286, 0.4559], ["P", 0.137, 0.3654, 0.4158], ["P", 0.3724, 0.1166, 0.4144], ["P", 0.1142, 0.8845, 0.4096], ["P", 0.3754, 0.6232, 0.41], ["P", 0.6183, 0.3855, 0.4068], ["P", 0.8621, 0.1262, 0.4109], ["P", 0.6205, 0.8695, 0.4121], ["P", 0.8805, 0.6224, 0.4127], ["Ga", 0.9992, 0.2517, 0.3671], ["Ga", 0.2489, 0.0017, 0.3648], ["Ga", 0.997, 0.7515, 0.3648], ["Ga", 0.2514, 0.4942, 0.3658], ["Ga", 0.4946, 0.2475, 0.366], ["Ga", 0.7458, 0.9952, 0.3651], ["Ga", 0.4992, 0.7476, 0.3642], ["Ga", 0.7533, 0.5021, 0.364], ["P", 0.125, 0.125, 0.3182], ["P", 0.375, 0.375, 0.3182], ["P", 0.125, 0.625, 0.3182], ["P", 0.375, 0.875, 0.3182], ["P", 0.625, 0.125, 0.3182], ["P", 0.875, 0.375, 0.3182], ["P", 0.625, 0.625, 0.3182], ["P", 0.875, 0.875, 0.3182], ["Ga", 0.0, 0.0, 0.2727], ["Ga", 0.25, 0.25, 0.2727], ["Ga", 0.0, 0.5, 0.2727], ["Ga", 0.25, 0.75, 0.2727], ["Ga", 0.5, 0.0, 0.2727], ["Ga", 0.75, 0.25, 0.2727], ["Ga", 0.5, 0.5, 0.2727], ["Ga", 0.75, 0.75, 0.2727], ["P", 0.125, 0.375, 0.2273], ["P", 0.375, 0.125, 0.2273], ["P", 0.125, 0.875, 0.2273], ["P", 0.375, 0.625, 0.2273], ["P", 0.625, 0.375, 0.2273], ["P", 0.875, 0.125, 0.2273], ["P", 0.625, 0.875, 0.2273], ["P", 0.875, 0.625, 0.2273], ["Ga", 0.0, 0.25, 0.1818], ["Ga", 0.25, 0.0, 0.1818], ["Ga", 0.0, 0.75, 0.1818], ["Ga", 0.25, 0.5, 0.1818], ["Ga", 0.5, 0.25, 0.1818], ["Ga", 0.75, 0.0, 0.1818], ["Ga", 0.5, 0.75, 0.1818], ["Ga", 0.75, 0.5, 0.1818], ["P", 0.125, 0.125, 0.1364], ["P", 0.375, 0.375, 0.1364], ["P", 0.125, 0.625, 0.1364], ["P", 0.375, 0.875, 0.1364], ["P", 0.625, 0.125, 0.1364], ["P", 0.875, 0.375, 0.1364], ["P", 0.625, 0.625, 0.1364], ["P", 0.875, 0.875, 0.1364], ["Ga", 0.0025, 0.0017, 0.0881], ["Ga", 0.2495, 0.2554, 0.088], ["Ga", 0.0069, 0.4955, 0.0904], ["Ga", 0.2527, 0.7502, 0.087], ["Ga", 0.4952, 0.0007, 0.0923], ["Ga", 0.7531, 0.2476, 0.0892], ["Ga", 0.4974, 0.4958, 0.0896], ["Ga", 0.7522, 0.7492, 0.0933], ["P", 0.1294, 0.3848, 0.0369], ["P", 0.3778, 0.1258, 0.0445], ["P", 0.131, 0.8833, 0.0385], ["P", 0.3761, 0.6139, 0.0396], ["P", 0.6231, 0.3722, 0.0428], ["P", 0.8785, 0.1266, 0.0404], ["P", 0.6175, 0.8655, 0.0495], ["P", 0.8807, 0.6267, 0.0486], ["Ga", 0.9918, 0.2719, 0.9917], ["Ga", 0.2405, 0.0358, 0.9927], ["Ga", 0.0141, 0.732, 0.0016], ["Ga", 0.2377, 0.5235, 0.9838], ["Ga", 0.5271, 0.2169, 0.9981], ["Ga", 0.7327, 0.9929, 0.0066], ["Ga", 0.5285, 0.7227, 0.0009], ["Ga", 0.7551, 0.5055, 0.0043], ["O", 0.1419, 0.986, 0.8056], ["Ti", 0.5972, 0.9888, 0.8305], ["O", 0.6043, 0.5615, 0.6024], ["Ti", 0.3803, 0.1705, 0.7295], ["Ti", 0.7456, 0.0771, 0.9185], ["Nd", 0.3068, 0.2272, 0.6148], ["Nd", 0.6041, 0.3634, 0.6467], ["O", 0.71, 0.6609, 0.7223], ["O", 0.8832, 0.7784, 0.7721], ["O", 0.4602, 0.1588, 0.6708], ["Ti", 0.4698, 0.9799, 0.6729], ["O", 0.5253, 0.8969, 0.8746], ["O", 0.3483, 0.8581, 0.4806], ["O", 0.7285, 0.2429, 0.9065], ["O", 0.3191, 0.1858, 0.7927], ["Ti", 0.1629, 0.1622, 0.8164], ["Nd", 0.4093, 0.658, 0.6094], ["Ti", 0.1775, 0.8355, 0.8289], ["O", 0.6529, 0.8844, 0.7866], ["O", 0.231, 0.787, 0.8928], ["O", 0.7224, 0.4956, 0.9023], ["O", 0.7432, 0.0138, 0.8603], ["O", 0.755, 0.7293, 0.8741], ["Ti", 0.0057, 0.687, 0.753], ["O", 0.3517, 0.807, 0.8235], ["O", 0.5497, 0.6008, 0.7857], ["O", 0.768, 0.5039, 0.6612], ["O", 0.0955, 0.8066, 0.7089], ["O", 0.1481, 0.719, 0.7857], ["O", 0.9331, 0.5268, 0.7774], ["Ti", 0.6865, 0.6302, 0.5523], ["O", 0.6092, 0.1369, 0.7963], ["O", 0.1329, 0.6514, 0.9678], ["Nd", 0.9065, 0.9798, 0.8093], ["Ti", 0.5655, 0.9277, 0.5638], ["O", 0.3899, 0.006, 0.7287], ["O", 0.1353, 0.6553, 0.4783], ["O", 0.2931, 0.5272, 0.8215], ["O", 0.1156, 0.3407, 0.6498], ["O", 0.9392, 0.238, 0.5643], ["O", 0.5542, 0.7182, 0.6668], ["Ti", 0.3987, 0.6501, 0.8073], ["Ti", 0.0691, 0.2391, 0.7002], ["O", 0.9675, 0.612, 0.698], ["Ti", 0.1052, 0.6447, 0.5424], ["O", 0.0331, 0.4839, 0.5173], ["O", 0.3613, 0.3241, 0.8663], ["O", 0.1023, 0.1258, 0.4914], ["Ti", 0.2179, 0.4438, 0.8657], ["Ti", 0.8612, 0.8765, 0.5519], ["Nd", 0.004, 0.7585, 0.6374], ["O", 0.1166, 0.1355, 0.9698], ["O", 0.2273, 0.6298, 0.668], ["O", 0.2876, 0.4781, 0.9269], ["O", 0.6212, 0.2366, 0.4965], ["O", 0.0912, 0.5641, 0.8795], ["O", 0.854, 0.3975, 0.9729], ["O", 0.5383, 0.001, 0.5125], ["O", 0.9448, 0.3569, 0.7146], ["Ti", 0.3721, 0.1602, 0.9059], ["Ti", 0.5351, 0.6192, 0.7218], ["O", 0.5033, 0.2849, 0.7532], ["O", 0.8129, 0.8141, 0.6703], ["Ti", 0.8303, 0.3717, 0.9084], ["O", 0.7911, 0.7108, 0.5962], ["O", 0.4679, 0.6398, 0.8683], ["O", 0.0041, 0.771, 0.5561], ["Ti", 0.4895, 0.2948, 0.5258], ["O", 0.8653, 0.3433, 0.4784], ["Ti", 0.2577, 0.7623, 0.7049], ["Ti", 0.049, 0.1508, 0.9093], ["Ti", 0.4815, 0.2583, 0.8178], ["Ti", 0.7641, 0.7451, 0.9307], ["O", 0.7233, 0.4199, 0.753], ["O", 0.6342, 0.6154, 0.4859], ["O", 0.8385, 0.2232, 0.7842], ["O", 0.7355, 0.9047, 0.9499], ["O", 0.8778, 0.3922, 0.8472], ["O", 0.0046, 0.3038, 0.9251], ["Ti", 0.9024, 0.3842, 0.5331], ["Ti", 0.6909, 0.252, 0.7522], ["O", 0.0714, 0.2163, 0.767], ["O", 0.4861, 0.123, 0.8633], ["O", 0.2453, 0.6899, 0.5639], ["O", 0.8351, 0.9839, 0.7346], ["O", 0.3062, 0.4508, 0.6091], ["O", 0.4942, 0.4898, 0.6909], ["Ti", 0.7371, 0.8543, 0.7319], ["O", 0.7261, 0.959, 0.5816], ["O", 0.5494, 0.7602, 0.5618], ["O", 0.2436, 0.2159, 0.7004], ["O", 0.903, 0.07, 0.9298], ["O", 0.6681, 0.6389, 0.9737], ["O", 0.3431, 0.0325, 0.9429], ["O", 0.9961, 0.1179, 0.6767], ["O", 0.4637, 0.4504, 0.5094], ["Ti", 0.7109, 0.6688, 0.6508], ["O", 0.3335, 0.2332, 0.5181], ["O", 0.9284, 0.9833, 0.5116], ["O", 0.9995, 0.135, 0.8502], ["O", 0.6441, 0.1092, 0.9739], ["O", 0.5782, 0.3823, 0.8359], ["O", 0.2098, 0.1452, 0.8811], ["O", 0.9323, 0.7398, 0.9442], ["Nd", 0.5044, 0.4475, 0.9058], ["O", 0.7116, 0.2185, 0.6936], ["Ti", 0.0813, 0.7071, 0.9056], ["Ti", 0.0268, 0.0961, 0.5565], ["Nd", 0.8095, 0.0372, 0.6555], ["O", 0.1167, 0.3427, 0.8324], ["O", 0.7762, 0.7739, 0.5136], ["Ti", 0.9553, 0.342, 0.7957], ["O", 0.4504, 0.2689, 0.9468], ["O", 0.4514, 0.7618, 0.9494], ["O", 0.5049, 0.283, 0.5871], ["O", 0.0258, 0.8168, 0.859], ["O", 0.0535, 0.5679, 0.6008], ["O", 0.4708, 0.985, 0.6099], ["O", 0.1662, 0.1082, 0.583], ["Nd", 0.7347, 0.5552, 0.8239], ["Ti", 0.4129, 0.7868, 0.8927], ["O", 0.9554, 0.9713, 0.5987], ["Ti", 0.1666, 0.492, 0.6357], ["Ti", 0.8507, 0.4901, 0.7156], ["O", 0.3393, 0.8474, 0.6644], ["O", 0.6233, 0.948, 0.6927], ["O", 0.7799, 0.487, 0.5498], ["O", 0.3812, 0.6911, 0.7416]]}, "definitions": "The barrier for holes is the channel's valence edge less the insulator's, and that for electrons is the insulator's conduction edge less the channel's. By our own rule, the glass's valence edge passes over one filled level for every 20 anions, which in oxides usually puts it 0.2 to 0.7 eV under the highest, and with nitrogen can put it further. Its conduction edge passes over up to as many empty levels that are spread over fewer than ten atoms.", "run_times": ["r²SCAN and HSE06 on the channel's crystal in our DFT code (8 atoms): 15 s on 16 vCPUs (AMD EPYC).", "melt, quench and vibrations of the glass with PET-MAD, 6 runs (116 atoms): 944 to 1,471 s each on 4 vCPUs (Intel Xeon).", "r²SCAN relaxation of the glass in our DFT code, 6 runs (116 atoms): 334 to 1,720 s each on 16 vCPUs (AMD EPYC, Intel Xeon).", "levels of the glass in our DFT code, once with HSE06 and twice with dielectric-dependent PBE0, 6 runs (116 atoms): 330 to 519 s each on 16 vCPUs (AMD EPYC).", "melt and quench of the insulator on the channel with PET-MAD, 10 runs (216 atoms): 492 to 1,669 s each on 16 vCPUs (AMD EPYC, Intel Xeon).", "r²SCAN relaxation of the stack in our DFT code, 10 runs (216 atoms): 190 to 323 s each on 16 vCPUs (AMD EPYC, Intel Xeon)."]}